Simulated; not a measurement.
{"formula": "BP", "space_group": "F-43m", "property": "a dopant's or impurity's charge states, levels and formation energy", "of": {"defect": "F on P's site"}, "series": ["Guests on P's site in BP (F-43m)", "F on P's site in different crystals"], "results": {"r²SCAN": {"method": {"name": "r²SCAN supercell at one k-point, searched from several starting structures in PBEsol, corrected for its size, and set against HSE06's band edges, with the energies of the states that are stable or nearly so from a larger supercell of 128 atoms at four k-points", "program": "VASP 6.6.1 for the supercells and the alignment of the band edges, and our DFT code for the host's permittivities, gap in HSE06 and competing phases, with our own scripts for the search, the relaxations and the size correction", "known_error": "As it's run here, against 16 measured levels of s and p elements on a site (12 in Si or Ge), this method was 0.09 eV off on average, or 7% of the gap (34% at worst), where guessing mid-gap is 31% off. That passed our mark. It gave no value for 2 more. The tests of the method as it's run here weren't blind: the calculation, and our rules for which values count, were refined after results on those cases had been seen, though nothing was fitted to them. Formation energies were checked only for 8 interstitial 3d metals in Si, and were 0.43 eV (16%) from measured ones on average, and mostly too low.", "formation_energies": "They are VASP's, all shifted by under 0.01 eV, which is our DFT code's difference from it on single points at a charge of 0, each with its own elements. That is because VASP's PAW files here are lighter."}, "values": {"host_band_gap_in_HSE06_eV": 1.96, "stable_charges": [1, 0, -1], "further_charges_may_be_stable": true, "transition_levels": [{"charges": "+1/0", "above_valence_band_eV": 0.84, "below_conduction_band_eV": 1.12}, {"charges": "0/-1", "above_valence_band_eV": 1.72, "below_conduction_band_eV": 0.24}], "formation_energy_with_fermi_level_at_valence_band_top_eV": {"+1": 4.18, "0": 5.02, "-1": 6.75}, "formation_energy_with_fermi_level_in_mid_gap_eV": 5.02, "growth_for_these_energies": {"favours_the_defect": "most", "chemical_potentials_from_elements_at_0_K_eV": {"F": -3.91, "P": -0.7}, "in_equilibrium_with": ["solid B₆P from the Materials Project", "solid BF₃ from the Materials Project"]}, "unpaired_electrons": {"+1": 1, "0": 0, "-1": 1}, "capture_of_a_carrier": {"check_of_the_relaxation_energy": {"method": "r²SCAN in VASP, on its own structures, corrected for each cell's size", "in_the_first_supercell_at_one_k_point_eV": 0.08, "in_128_atoms_with_four_k_points_eV": 0.08}, "charge_before": 1, "captures": "electron", "zero_phonon_line_eV": 1.12, "relaxation_energy_eV": 0.08, "mean_phonon_energy_meV": null, "huang_rhys_factor": null, "classical_barrier_to_nonradiative_capture_eV": null, "emission_peak_if_radiative_eV": 1.04, "emission_width_at_300_K_eV": 0.15}}, "bader_charges": {"method": "Bader's partition of r²SCAN's density in our DFT code, on VASP's structures and spins, in units of e. They are usually much smaller than formal charges.", "by_the_cell's_charge": {"+2": {"guest": -0.84, "atom_that_it_replaces": -0.67, "nearest_neighbours": [{"element": "B", "count": 1, "mean_charge": 1.14, "in_the_perfect_crystal": 0.67}]}, "+1": {"guest": -0.86, "atom_that_it_replaces": -0.67, "nearest_neighbours": [{"element": "B", "count": 1, "mean_charge": 1.17, "in_the_perfect_crystal": 0.67}]}, "0": {"guest": -0.87, "atom_that_it_replaces": -0.67, "nearest_neighbours": [{"element": "B", "count": 1, "mean_charge": 1.21, "in_the_perfect_crystal": 0.67}]}, "−1": {"guest": -0.89, "atom_that_it_replaces": -0.67, "nearest_neighbours": [{"element": "B", "count": 1, "mean_charge": 1.21, "in_the_perfect_crystal": 0.67}]}}}, "second_code": {"method": "Our DFT code repeated the stable states in r²SCAN as single points on VASP's structures and spins, with its own PAW files and its own energies of the elements. It then searched each for a lower electronic state, with the spin free and the atoms held. The structures, the band edges, any change in a larger supercell and any hydrogen-like estimate are taken from the first calculation, so those aren't checked.", "levels_above_valence_band": {"(+1/0)": {"VASP_eV": 0.84, "dft_eV": 0.83, "difference_as_percent_of_the_gap": -0.8}, "(0/−1)": {"VASP_eV": 1.72, "dft_eV": 1.72, "difference_as_percent_of_the_gap": -0.3}}, "formation_energy_from_the_elements_in_mid_gap": {"VASP_eV": 1.81, "dft_eV": 1.81, "difference_as_percent": 0.1}, "search_by_charge": {"+2": "It found no state more than 0.05 eV lower.", "+1": "It found no state more than 0.05 eV lower.", "0": "It found no state more than 0.05 eV lower.", "−1": "It found no state more than 0.05 eV lower."}}, "g0w0": {"method": "Our DFT code ran G₀W₀ from r²SCAN, without spin–orbit coupling, on the host's own cell, with a k-mesh of 5×5×5, and on the defect's closed shells, with the supercell's 54 sites and one k-point. A closed shell's quasiparticle gives the level with the atoms held, and our own code corrects that for the cell's size, taking its charge as a point. VASP's energy of the relaxation that follows is added where an electron leaves, and subtracted where one arrives. A level that takes several electrons at once is the mean of its steps. These levels weren't converged in the cell's size or checked against measurements, and a d or f level can depend strongly on the functional from which G₀W₀ starts.", "host's_gap_eV": 2.16, "levels": {"(+1/0)": {"r²SCAN's_level_as_percent_of_HSE06's_gap": 43, "G₀W₀'s_level_above_its_valence_band_eV": 0.84, "as_percent_of_its_gap": 39, "steps": [{"from_charge": 0, "to_charge": 1, "G₀W₀'s_level_with_the_atoms_held_eV": 0.65, "r²SCAN's_relaxation_energy_eV": 0.1, "change_in_a_larger_supercell_eV": 0.09}]}, "(0/−1)": {"r²SCAN's_level_as_percent_of_HSE06's_gap": 88, "G₀W₀'s_level_above_its_valence_band_eV": 1.96, "as_percent_of_its_gap": 91, "steps": [{"from_charge": 0, "to_charge": -1, "G₀W₀'s_level_with_the_atoms_held_eV": 2.42, "r²SCAN's_relaxation_energy_eV": 0.3, "doubt": "Relaxed from its copy nearest the initial structure, the final state lies 0.21 eV higher in this supercell, so the relaxation energy is unsure by at least that difference.", "change_in_a_larger_supercell_eV": -0.16}]}}}}, "HSE06": {"method": {"name": "HSE06 supercell at one k-point, with the atoms relaxed from where r²SCAN left them after a search in PBEsol, and corrected for its size, with r²SCAN's changes of energy in a larger supercell of 128 atoms at four k-points", "program": "Our DFT code, after the semilocal runs in VASP 6.6.1, with our own scripts for the search, the relaxations and the size correction", "known_error": "As it's run here, against 18 measured levels of s and p elements on a site (13 in Si or Ge), this method was 0.08 eV off on average, or 9% of the gap (36% at worst), and mostly too high, where guessing mid-gap is 32% off. That passed our mark. The tests of the method as it's run here weren't blind: the calculation, and our rules for which values count, were refined after results on those cases had been seen, though nothing was fitted to them."}, "values": {"host_band_gap_eV": 1.96, "stable_charges": [2, 1, 0, -1], "transition_levels": [{"charges": "+2/+1", "above_valence_band_eV": 0.11, "below_conduction_band_eV": 1.86}, {"charges": "+1/0", "above_valence_band_eV": 0.8, "below_conduction_band_eV": 1.16}, {"charges": "0/-1", "above_valence_band_eV": 1.77, "below_conduction_band_eV": 0.2}]}}, "DD-RSH-CAM": {"method": {"name": "DD-RSH-CAM supercell at one k-point, with the atoms relaxed from where r²SCAN left them after a search in PBEsol, and corrected for its size, with r²SCAN's changes of energy in a larger supercell of 128 atoms at four k-points", "program": "Our DFT code, after the semilocal runs in VASP 6.6.1, with our own scripts for the search, the relaxations and the size correction", "known_error": "As it's run here, against 16 measured levels of s and p elements on a site (13 in Si or Ge), this method was 0.10 eV off on average, or 10% of the gap (42% at worst), and mostly too high, where guessing mid-gap is 31% off. That passed our mark. It gave no value for 2 more. The tests of the method as it's run here weren't blind: the calculation, and our rules for which values count, were refined after results on those cases had been seen, though nothing was fitted to them."}, "values": {"host_band_gap_eV": 1.95, "stable_charges": [2, 1, 0, -1], "transition_levels": [{"charges": "+2/+1", "above_valence_band_eV": 0.08, "below_conduction_band_eV": 1.87}, {"charges": "+1/0", "above_valence_band_eV": 0.76, "below_conduction_band_eV": 1.2}, {"charges": "0/-1", "above_valence_band_eV": 1.83, "below_conduction_band_eV": 0.12}]}}}, "formation_energy_from_the_elements_in_mid_gap": {"about": "The guest comes from its element at 0 K, and any atom that it replaces returns to its own, so no compound limits their chemical potentials. The Fermi level is in the middle of HSE06's gap, and each method has its own lowest charge there. The elements have r²SCAN's structures and magnetic orders in each method, but for weak moments and moves worth under 0.05 eV, and any change that r²SCAN found in a larger supercell is added in each. Unless it's noted otherwise, the r²SCAN and rev-vdW-DF2 values are VASP's, shifted by our DFT code's difference from it on single points in r²SCAN. The HSE06 value comes from the same code and supercells as its levels, with no dispersion forces. The rev-vdW-DF2 value comes from single points in VASP on r²SCAN's structures and spins, at each charge within 0.5 eV of the lowest in r²SCAN. HSE06's and rev-vdW-DF2's formation energies haven't been checked against measurements.", "r²SCAN": {"program": "VASP, shifted towards our DFT code", "charge": 0, "energy_eV": 1.81}, "HSE06": {"program": "our DFT code", "charge": 0, "energy_eV": 2.34, "by_charge_with_fermi_level_at_valence_band_top_eV": {"+2": 1.44, "+1": 1.54, "0": 2.34, "−1": 4.11}}, "rev-vdW-DF2": {"program": "VASP, shifted towards our DFT code", "charge": 0, "energy_eV": 1.7}, "agreement": {"on_the_sign": "they agree", "spread_eV": 0.64, "spread_as_percent_of_the_mean_size": 33}}, "explaining_quantities": {"about": "These are for the first supercell, and the charges that came out stable, except those whose energy is only an estimate. Each functional relaxes from the last one's structure, and stops once it's predicted to gain under 8 meV more (16 in r²SCAN, after its first step), so distances may be a few hundredths of an Å off its own minimum, or still the last one's. One k-point can split bonds that should be equal, by as much as 6% for a soft centre in a narrow gap, and so a splitting of that size doesn't show a real distortion. A guest's move off its site may be false too. Orbitals are Kohn–Sham ones at the supercell's one k-point, which misses the band edges, and count from that functional's own valence-band top with no correction for the cell's charge, so they aren't transition levels. The nearest atoms needn't all be bonded.", "host_band_edges_on_r²SCAN's_structure_with_the_mean_potentials_aligned": {"r²SCAN": {"valence_band_top_eV": 0.0, "conduction_band_bottom_eV": 1.44}, "HSE06": {"valence_band_top_eV": -0.38, "conduction_band_bottom_eV": 1.58}}, "host_static_permittivity_in_r²SCAN_principal_values": [8.8, 8.8, 8.8], "r²SCAN": {"moments_and_shares": "within VASP's atomic spheres", "nearest_atoms_of_the_replaced_atom_Å": {"B": [1.96, 1.96, 1.97, 1.97]}, "by_charge": {"+2": {"is_settled": false, "no_atom_moved_in_this_functional": true, "nearest_atoms_Å": {"B": [1.47, 2.5, 2.52, 2.54]}, "guest_off_its_site_Å": 0.5, "largest_move_of_a_host_atom_Å": 0.35, "the_cell's_moment_μB": 0, "highest_filled_orbital": {"eV": -0.5, "percent_on_the_guest": 1}, "lowest_empty_orbital": {"eV": 0.26, "percent_on_the_guest": 6}}, "+1": {"no_atom_moved_in_this_functional": true, "nearest_atoms_Å": {"B": [1.45, 2.47, 2.48, 2.48]}, "guest_off_its_site_Å": 0.53, "largest_move_of_a_host_atom_Å": 0.3, "the_cell's_moment_μB": 1, "moment_on_the_guest_μB": 0.03, "highest_filled_orbital": {"eV": -0.03, "percent_on_the_guest": 6}, "lowest_empty_orbital": {"eV": 0.71, "percent_on_the_guest": 6}}, "0": {"no_atom_moved_in_this_functional": true, "nearest_atoms_Å": {"B": [1.44, 2.42, 2.44, 2.46]}, "guest_off_its_site_Å": 0.57, "largest_move_of_a_host_atom_Å": 0.24, "the_cell's_moment_μB": 0, "highest_filled_orbital": {"eV": 0.43, "percent_on_the_guest": 7}, "lowest_empty_orbital": {"eV": 1.72, "percent_on_the_guest": 7}}, "-1": {"nearest_atoms_Å": {"B": [1.42, 2.38, 2.5, 2.52]}, "guest_off_its_site_Å": 0.61, "largest_move_of_a_host_atom_Å": 0.24, "the_cell's_moment_μB": 1, "moment_on_the_guest_μB": 0.03, "highest_filled_orbital": {"eV": 0.84, "percent_on_the_guest": 6}, "lowest_empty_orbital": {"eV": 2.07, "percent_on_the_guest": 3}}}}, "HSE06": {"moments_and_shares": "Hirshfeld's and Voronoi's, in our DFT code", "nearest_atoms_of_the_replaced_atom_Å": {"B": [1.96, 1.96, 1.97, 1.97]}, "by_charge": {"+2": {"nearest_atoms_Å": {"B": [1.47, 2.51, 2.54, 2.55]}, "guest_off_its_site_Å": 0.5, "largest_move_of_a_host_atom_Å": 0.37, "the_cell's_moment_μB": 0, "highest_filled_orbital": {"eV": -0.57, "percent_on_the_guest": 1}, "lowest_empty_orbital": {"eV": 0.85, "percent_on_the_guest": 7}}, "+1": {"nearest_atoms_Å": {"B": [1.45, 2.48, 2.49, 2.5]}, "guest_off_its_site_Å": 0.54, "largest_move_of_a_host_atom_Å": 0.31, "the_cell's_moment_μB": 1, "moment_on_the_guest_μB": 0.06, "highest_filled_orbital": {"eV": 0.21, "percent_on_the_guest": 7}, "lowest_empty_orbital": {"eV": 1.26, "percent_on_the_guest": 7}}, "0": {"nearest_atoms_Å": {"B": [1.44, 2.44, 2.46, 2.47]}, "guest_off_its_site_Å": 0.59, "largest_move_of_a_host_atom_Å": 0.25, "the_cell's_moment_μB": 0, "highest_filled_orbital": {"eV": 0.59, "percent_on_the_guest": 7}, "lowest_empty_orbital": {"eV": 2.28, "percent_on_the_guest": 5}}, "-1": {"nearest_atoms_Å": {"B": [1.42, 2.39, 2.5, 2.52]}, "guest_off_its_site_Å": 0.61, "largest_move_of_a_host_atom_Å": 0.24, "the_cell's_moment_μB": 1, "moment_on_the_guest_μB": 0.04, "highest_filled_orbital": {"eV": 0.98, "percent_on_the_guest": 5}, "lowest_empty_orbital": {"eV": 2.61, "percent_on_the_guest": 2}}}}, "DD-RSH-CAM": {"moments_and_shares": "Hirshfeld's and Voronoi's, in our DFT code", "nearest_atoms_of_the_replaced_atom_Å": {"B": [1.96, 1.96, 1.97, 1.97]}, "by_charge": {"+2": {"nearest_atoms_Å": {"B": [1.46, 2.51, 2.54, 2.55]}, "guest_off_its_site_Å": 0.5, "largest_move_of_a_host_atom_Å": 0.36, "the_cell's_moment_μB": 0, "highest_filled_orbital": {"eV": -0.56, "percent_on_the_guest": 1}, "lowest_empty_orbital": {"eV": 0.88, "percent_on_the_guest": 7}}, "+1": {"nearest_atoms_Å": {"B": [1.42, 2.51, 2.51, 2.52]}, "guest_off_its_site_Å": 0.56, "largest_move_of_a_host_atom_Å": 0.32, "the_cell's_moment_μB": 1, "moment_on_the_guest_μB": 0.06, "highest_filled_orbital": {"eV": 0.16, "percent_on_the_guest": 7}, "lowest_empty_orbital": {"eV": 1.26, "percent_on_the_guest": 7}}, "0": {"nearest_atoms_Å": {"B": [1.38, 2.48, 2.5, 2.5]}, "guest_off_its_site_Å": 0.63, "largest_move_of_a_host_atom_Å": 0.26, "the_cell's_moment_μB": 0, "highest_filled_orbital": {"eV": 0.5, "percent_on_the_guest": 7}, "lowest_empty_orbital": {"eV": 2.32, "percent_on_the_guest": 4}}, "-1": {"nearest_atoms_Å": {"B": [1.39, 2.39, 2.5, 2.52]}, "guest_off_its_site_Å": 0.62, "largest_move_of_a_host_atom_Å": 0.24, "the_cell's_moment_μB": 1, "moment_on_the_guest_μB": 0.04, "highest_filled_orbital": {"eV": 0.99, "percent_on_the_guest": 4}, "lowest_empty_orbital": {"eV": 2.6, "percent_on_the_guest": 1}}}}}, "structure": {"host": {"relaxed_in": "r²SCAN", "relaxed_by": "our DFT code", "cell": {"a": 4.536}, "sites": [["B", "4a", 0, 0, 0], ["P", "4c", 0.25, 0.25, 0.25]], "starting_structure": "a measured one from the Crystallography Open Database"}, "defect_in_r²SCAN": {"supercell_vectors_Å": [[-6.804, 0.0, 6.804], [0.0, 6.804, 6.804], [-6.804, 6.804, 0.0]], "the_16_nearest_atoms_from_the_guest_by_charge_Å": {"+2, not settled": [["B", 0.86, -0.84, 0.84], ["B", -1.6, 1.62, 1.04], ["B", -1.6, -1.05, -1.64], ["B", 1.06, 1.62, -1.64], ["P", -0.28, -1.99, 1.97], ["P", 2.0, 0.29, 1.97], ["P", 2.0, -1.99, -0.3], ["P", -2.55, 0.26, 1.99], ["P", -2.55, -1.99, -0.27], ["P", -0.24, 2.56, 1.98], ["P", -0.23, -2.0, -2.58], ["P", 2.01, 2.56, -0.27], ["P", 2.01, 0.25, -2.58], ["B", -1.39, -0.85, 3.12], ["B", -1.39, -3.13, 0.84], ["B", 0.87, 1.41, 3.12]], "+1": [["B", 0.84, -0.83, 0.84], ["B", -1.59, -0.99, -1.61], ["B", -1.6, 1.62, 1.0], ["B", 1.01, 1.61, -1.6], ["P", -0.29, -1.96, 1.97], ["P", 1.98, 0.31, 1.96], ["P", 1.98, -1.97, -0.31], ["P", -2.56, -1.96, -0.29], ["P", -2.56, 0.29, 1.96], ["P", -0.27, 2.58, 1.96], ["P", -0.27, -1.97, -2.58], ["P", 1.98, 2.58, -0.29], ["P", 1.98, 0.29, -2.58], ["B", -1.42, -3.1, 0.84], ["B", -1.41, -0.83, 3.1], ["B", 0.85, -3.1, -1.43]], "0": [["B", 0.84, -0.82, 0.84], ["B", -1.58, -0.91, -1.58], ["B", 0.94, 1.61, -1.58], ["B", -1.6, 1.62, 0.95], ["P", -0.31, -1.94, 1.95], ["P", 1.96, -1.94, -0.32], ["P", 1.96, 0.33, 1.95], ["P", -2.57, -1.91, -0.31], ["P", -0.31, -1.92, -2.58], ["P", -2.58, 0.33, 1.94], ["P", 1.94, 0.33, -2.58], ["P", 1.94, 2.6, -0.31], ["P", -0.31, 2.6, 1.94], ["B", 0.82, -3.06, -1.44], ["B", -1.45, -3.06, 0.82], ["B", 3.08, -0.8, -1.44]], "-1": [["B", -0.86, -0.84, -0.75], ["B", 1.57, 1.59, -0.82], ["B", 1.58, -0.94, 1.7], ["B", -0.96, 1.6, 1.7], ["P", 0.3, -1.96, -1.87], ["P", -1.98, 0.32, -1.87], ["P", -1.97, -1.94, 0.42], ["P", 2.56, 0.33, -1.83], ["P", 0.3, 2.58, -1.83], ["P", 2.56, -1.93, 0.43], ["P", -1.96, 2.59, 0.43], ["P", 0.31, -1.93, 2.68], ["P", -1.95, 0.33, 2.68], ["B", 1.43, -0.81, -2.97], ["B", -0.83, 1.46, -2.97], ["B", 1.43, -3.07, -0.71]]}}}, "notes": {"on all the methods": ["Charges from +2 to −2 were calculated, in a supercell of 54 atoms whose images lie 9.6 Å apart. There, at one mean-value k-point, away from Γ, VASP relaxed 63 defect structures with PBEsol, and then, with r²SCAN, the best at each charge that the defect held. A relaxation stops, often at its first step in the second functional, once it is predicted to gain under 4 meV more in the first or 8 meV in the second (16 after its first step), and that gain is counted. One that runs out of steps may have up to 50 meV left. The size correction (after Kumagai and Oba) uses a static permittivity of 8.8. Of the structures in PBEsol, 36 began from random distortions, at charges of +1, 0 and −1. Where PBEsol left other forms near the best there, the lowest few were relaxed in r²SCAN too. Last, four in PBEsol began from the best structure of a nearby charge, which led to a lower state at a charge of +2. That stage, with its finds carried to nearby charges, lowered the first supercell's own state by 0.48 eV at +2.", "Only the nearest neighbours are listed, so longer bonds may be left out.", "Every value leaves out spin–orbit coupling, which in r²SCAN hardly changes the host's gap.", "The host was relaxed with its symmetry kept. On a coarser k-mesh that both codes took, VASP's gap with the supercell's PAW files differs from our DFT code's in HSE06 by −0.009 eV (−0.5%), and in DD-RSH-CAM by +0.012 eV (+0.6%).", "DD-RSH-CAM's share of exact exchange comes from the electronic permittivity in r²SCAN, and wasn't made self-consistent. Fitted to the screening in the random-phase approximation on r²SCAN's bands, its inverse range is 1.42 Å⁻¹.", "The search can still miss a lower structure. In 91 settled defects of a random sample, twelve further random starting structures at each charge that they held lowered the least energy at some Fermi level by over 0.1 eV in 11, in r²SCAN's first supercell. The median of those falls was 0.4 eV (17% of the gap), and the largest 1.9 eV. Counting unstable charges too, 27 of 424 states fell by over 0.1 eV. This record's values include no such further random structures.", "At a charge of +2, the search's last stage replaced its earlier state, for a gain of under 0.5 eV. That earlier state could still be the lower in a larger supercell or a hybrid.", "To scale any error here, 0.1 eV is 5.1% of this crystal's gap in HSE06. The tests and other runs of ours that the methods' notes cite mostly used earlier builds of the programs."], "on r²SCAN": ["Aligned by the mean electrostatic potential, HSE06's valence-band top lies 0.38 eV below r²SCAN's, and its conduction-band bottom 0.14 eV above r²SCAN's, whose gap is 1.44 eV with the supercell's settings. Unless it is said below, a deep level stays put while those edges move, so its depth changes by that edge's shift.", "With r²SCAN, VASP also relaxed the states that are stable or nearly so in a larger supercell, of 128 atoms whose images lie 12.8 Å apart, and corrected them likewise. That changed their energies by −0.06 eV at +2, +0.13 eV at +1, +0.22 eV at 0 and +0.06 eV at −1. In that cell they and the perfect crystal were last relaxed with four k-points in place of one, which by itself changed their energies by up to 0.16 eV. The results include those changes, while the structures and the relaxation that follows a capture are the first cell's. Any other charge takes the change of the nearest one that was repeated. Counting from the valence-band top, the first cell alone gave (+1/0) at 0.76 eV; (0/−1) at 1.88 eV. Not all of that is settled. A still larger cell might move (+2/+1), (0/−1) and the formation energy by up to as much again, either way.", "It isn't clear whether one of its orbitals shifts with a band edge from r²SCAN to HSE06, which leaves its level (+2/+1) unsettled.", "At a charge of +2, it has 1 B at 1.47 Å, where P had 4 B at 1.96 Å (of which 3 B are now 2.50 to 2.54 Å away), and lies 0.5 Å off the site. At a charge of +1, with one unpaired electron and 64% of the atoms' spin on three B, it has 1 B at 1.45 Å, where P had 4 B at 1.96 Å (of which 3 B are now 2.48 Å away), and lies 0.5 Å off the site. At a charge of 0, it has 1 B at 1.44 Å, where P had 4 B at 1.96 Å (of which 3 B are now 2.42 to 2.46 Å away), and lies 0.6 Å off the site. At a charge of −1, with one unpaired electron and 67% of the atoms' spin on three B, it has 1 B at 1.42 Å, where P had 4 B at 1.96 Å (of which 3 B are now 2.38 to 2.52 Å away), and lies 0.6 Å off the site.", "At a charge of +1 the defect can capture an electron from the conduction-band bottom, which frees 1.12 eV. The atoms then move, by 0.5 amu^½ Å in mass-weighted distance, and give 0.08 eV to phonons, so the emission peaks at 1.04 eV. They relax too little within the cell for the phonons' energy to be told from noise, but by a classical estimate the band is 0.15 eV wide at half its height at 300 K. As it came, that energy is 66 meV, for a Huang–Rhys factor of 1.2, which is only for information. The two states' parabolas cross 3.3 eV up, which is the classical barrier to capture without light. Any error in HSE06's gap passes into these energies. With so little relaxation the barrier can't be told from noise either. In our tests of an earlier version of this method in GaN, emission peaks were 0.15 to 0.9 eV too low, or 4 to 26% of its gap.", "The energy at a charge of +2 turns on whether one of its orbitals shifts with a band edge from r²SCAN to HSE06, so neither that nor its levels are settled. Whether a charge more positive than +1 is stable isn't known, since that turns on an energy that this method can't give.", "These numbers aren't settled, and are only for information. With the Fermi level at the valence-band top, the formation energy came out at 4.10 eV at a charge of +2. Counted from the valence-band top, the runs put the level (+2/+1) at 0.08 eV.", "With the Fermi level at the valence-band top, the formation energy is 9.77 eV at a charge of −2. By these runs that charge is never stable, and in a larger cell the defect may not keep it.", "F₂ is taken as no richer than at 1000 K and 1 bar, and all else is at 0 K.", "The chemical potentials rest on energies at 0 K in r²SCAN, by our DFT code, of the elements, the host and any competing phases, each relaxed within its symmetry and searched for lower magnetic states in small cells. Those phases were picked from lists of known and predicted crystals by earlier calculations and learned potentials' estimates, so one may have been missed. Unmeasured cells that seem to be only the host with a little of the guest weren't counted.", "The potentials depend on a compound that is made of molecules, and is counted as a solid at 0 K. If it's a gas in a real growth, the defect's cost could differ by an eV or more."], "on HSE06": ["Our DFT code then relaxed the perfect cell and five of the defect's structures in HSE06, on the same lattice. The perfect cell's atoms hardly moved. The valence-band top is the perfect cell's highest level, moved by HSE06's step from its k-point to the true top, and the gap of 2.0 eV is HSE06's by our DFT code.", "At each structure's end our DFT code searched for a lower electronic state, with the net spin free. The atoms were held in that search, so it can miss a state that is lower only once they have moved. For the states that count it found none more than 0.03 eV lower.", "With r²SCAN, VASP also relaxed the states that are stable or nearly so in a larger supercell, of 128 atoms whose images lie 12.8 Å apart, and corrected them likewise. That changed their energies by −0.06 eV at +2, +0.13 eV at +1, +0.22 eV at 0 and +0.06 eV at −1. In that cell they and the perfect crystal were last relaxed with four k-points in place of one, which by itself changed their energies by up to 0.16 eV. HSE06 wasn't run in that cell, and its energies at those charges are given the same changes. A still larger cell might move a level by up to as much again, either way. Any other charge takes the change of the nearest one that was repeated.", "Counting from the valence-band top, the study from r²SCAN's energies, in the same gap, has (+2/+1) at 0.08 eV; (+1/0) at 0.84 eV; (0/−1) at 1.72 eV. Not all of that study's levels are settled.", "At a charge of +2, it has 1 B at 1.47 Å, where P had 4 B at 1.96 Å (of which 3 B are now 2.51 to 2.55 Å away), and lies 0.5 Å off the site. At a charge of +1, with one unpaired electron and 49% of the atoms' spin on three B, it has 1 B at 1.45 Å, where P had 4 B at 1.96 Å (of which 3 B are now 2.49 Å away), and lies 0.5 Å off the site. At a charge of 0, it has 1 B at 1.44 Å, where P had 4 B at 1.96 Å (of which 3 B are now 2.44 to 2.47 Å away), and lies 0.6 Å off the site. At a charge of −1, with one unpaired electron and 56% of the atoms' spin on three B, it has 1 B at 1.42 Å, where P had 4 B at 1.96 Å (of which 3 B are now 2.39 to 2.52 Å away), and lies 0.6 Å off the site.", "The defect's own relaxation in HSE06 gained 0.00 eV at +2, 0.01 eV at +1, 0.01 eV at 0, 0.01 eV at −1 and 0.01 eV at −2.", "By the forces that set off that motion, the phonons' mean energy is 73 meV, and so the Huang–Rhys factor is 1.4. That makes the band 0.20 eV wide at half its height in the cold, and 0.22 eV at 300 K. The two states' parabolas cross 2.7 eV up, which is the classical barrier to capture without light. Any error in HSE06's gap passes into these energies. Stiff modes rule the phonons' mean energy, so the Huang–Rhys factor is a lower bound. This hybrid's light, as it's calculated here, wasn't checked against measurement.", "That near the valence-band top, and at so high a charge, (+2/+1) may not lie in the gap at all, given the error of the correction for the cell's size."], "on DD-RSH-CAM": ["Our DFT code then relaxed the perfect cell and five of the defect's structures in DD-RSH-CAM, on the same lattice. The perfect cell's atoms hardly moved. The valence-band top is the perfect cell's highest level, moved by DD-RSH-CAM's step from its k-point to the true top, and the gap of 2.0 eV is DD-RSH-CAM's by our DFT code. DD-RSH-CAM's share of exact exchange falls from 100% at short range to 11% at long range, which is the inverse of the crystal's electronic permittivity, and is half way between at 0.3 Å.", "At each structure's end our DFT code searched for a lower electronic state, with the net spin free. The atoms were held in that search, so it can miss a state that is lower only once they have moved. For the states that count it found none more than 0.03 eV lower.", "With r²SCAN, VASP also relaxed the states that are stable or nearly so in a larger supercell, of 128 atoms whose images lie 12.8 Å apart, and corrected them likewise. That changed their energies by −0.06 eV at +2, +0.13 eV at +1, +0.22 eV at 0 and +0.06 eV at −1. In that cell they and the perfect crystal were last relaxed with four k-points in place of one, which by itself changed their energies by up to 0.16 eV. DD-RSH-CAM wasn't run in that cell, and its energies at those charges are given the same changes. A still larger cell might move a level by up to as much again, either way. Any other charge takes the change of the nearest one that was repeated.", "As the Fermi level rises through the gap, the defect's charge goes from +2 to +1, then 0, then −1. (+2/+1) lies 0.08 eV above the valence-band top and 1.87 eV below the conduction-band bottom. (+1/0) lies 0.76 eV above the valence-band top and 1.20 eV below the conduction-band bottom. (0/−1) lies 1.83 eV above the valence-band top and 0.12 eV below the conduction-band bottom.", "Counting from the valence-band top, the study from r²SCAN's energies, in HSE06's gap of 2.0 eV, has (+2/+1) at 0.08 eV; (+1/0) at 0.84 eV; (0/−1) at 1.72 eV. That puts (+2/+1) 1.88 eV, (+1/0) 1.12 eV and (0/−1) 0.24 eV below HSE06's conduction-band bottom. Not all of that study's levels are settled.", "At a charge of +2, it has 1 B at 1.46 Å, where P had 4 B at 1.96 Å (of which 3 B are now 2.51 to 2.55 Å away), and lies 0.5 Å off the site. At a charge of +1, with one unpaired electron and 48% of the atoms' spin on three B, it has 1 B at 1.42 Å, where P had 4 B at 1.96 Å (of which 3 B are now 2.51 Å away), and lies 0.6 Å off the site. At a charge of 0, it has 1 B at 1.38 Å, where P had 4 B at 1.96 Å (of which 3 B are now 2.49 Å away), and lies 0.6 Å off the site. At a charge of −1, with one unpaired electron and 55% of the atoms' spin on three B, it has 1 B at 1.39 Å, where P had 4 B at 1.96 Å (of which 3 B are now 2.39 to 2.52 Å away), and lies 0.6 Å off the site.", "The defect's own relaxation in DD-RSH-CAM gained 0.01 eV at +2, 0.03 eV at +1, 0.04 eV at 0, 0.04 eV at −1 and 0.05 eV at −2.", "At a charge of +1 the defect can capture an electron from the conduction-band bottom, which frees 1.20 eV. By the forces that set off that motion, the phonons' mean energy is 74 meV, and so the Huang–Rhys factor is 1.5. That makes the band 0.21 eV wide at half its height in the cold, and 0.23 eV at 300 K. The two states' parabolas cross 2.6 eV up, which is the classical barrier to capture without light. Any error in DD-RSH-CAM's gap passes into these energies. Stiff modes rule the phonons' mean energy, so the Huang–Rhys factor is a lower bound. This hybrid's light, as it's calculated here, wasn't checked against measurement.", "That near the valence-band top, and at so high a charge, (+2/+1) may not lie in the gap at all, given the error of the correction for the cell's size."]}, "run_times": ["HSE06 single point, with a search for lower states, in our DFT code, 2 runs (54 atoms): 55 to 88 s each on 8 vCPUs (AMD EPYC, Intel Xeon).", "HSE06 relaxation, with a search for lower states, in our DFT code, 6 runs (54 atoms): 37 to 826 s each on 8 vCPUs (AMD EPYC, Intel Xeon).", "HSE06 band edges of the host in our DFT code (2 atoms): 6 s on 16 vCPUs (AMD EPYC).", "DD-RSH-CAM single point, with a search for lower states, in our DFT code, 2 runs (54 atoms): 43 to 183 s each on 8 vCPUs (AMD EPYC).", "DD-RSH-CAM relaxation, with a search for lower states, in our DFT code, 6 runs (54 atoms): 42 to 786 s each on 8 vCPUs (AMD EPYC).", "DD-RSH-CAM band edges of the host in our DFT code (2 atoms): 7 s on 16 vCPUs (AMD EPYC).", "HSE06 single point of a reference in our DFT code, 2 runs (2 to 4 atoms): 5 to 20 s each on 8 vCPUs (AMD EPYC).", "r²SCAN single point, with a search for lower states, in our DFT code, 5 runs (54 atoms): 35 to 153 s each on 8 vCPUs (AMD EPYC, Intel Xeon).", "r²SCAN single point of a reference in our DFT code, 2 runs (2 to 4 atoms): 5 to 7 s each on 8 vCPUs (AMD EPYC, Intel Xeon).", "G₀W₀ of the host in our DFT code (2 atoms): 7 s on 16 vCPUs (AMD EPYC).", "G₀W₀ of a doped supercell in our DFT code (54 atoms): 42 s on 16 vCPUs (AMD EPYC)."]}